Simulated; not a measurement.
{"formula": "ZnSb", "space_group": "Pbca", "property": "self-trapping of a carrier as a small polaron", "of": {"carrier": "electron"}, "method": {"name": "r²SCAN supercell at one k-point, searched from several distortions in PBEsol, with the carrier's self-interaction avoided by taking its energy from an orbital of the distorted, neutral cell and its forces from a run with a twentieth of it", "program": "VASP 6.6.1, with our DFT code for the permittivities", "known_error": "In 34 cases in oxides and halides, of which only three were free holes, it agreed with measurement on whether a carrier traps itself."}, "notes": ["A starting distortion around a single atom was calculated for Zn, and for no other element.", "The values leave out spin–orbit coupling."], "caution": "Some of these results are doubtful; see the notes after them.", "values": {"trapping_energy_eV": 0.0}, "structure": {"cell": {"a": 6.218, "b": 7.732, "c": 8.136}, "sites": [["Zn", "8c", 0.0366, 0.1041, 0.1267], ["Sb", "8c", 0.1416, 0.5832, 0.8913]], "relaxed_in": "r²SCAN", "starting_structure": "a measured one from the Crystallography Open Database"}, "ground_state": {"method": "r²SCAN", "program": "our DFT code", "energy_above_hull_meV_per_atom": 1, "magnetic_order": "none"}, "notes_on_the_results": {"notes": ["The supercell has 48 atoms, and its images lie 9.9 Å apart. In that cell, at one mean-value k-point, away from Γ, VASP relaxed two starting distortions with PBEsol, in which none bound the electron, and then the likeliest of them with r²SCAN. In r²SCAN, at that k-point, the undistorted cell's lowest empty orbital is 55% on Sb and 45% on Zn, counting only what lies within spheres about the atoms, which would miss much of it if it is s-like.", "No self-trapped electron was found. From the likeliest starting structure it spread too far to count as localised in both functionals, even when the forces that it exerts on the atoms were artificially increased. So the trapping energy is given as 0. A large polaron, wider than the cell, isn't ruled out.", "Another form of this crystal is 2 meV per atom lower, so this one may be unstable to a distortion that this supercell can't hold.", "The remaining notes are on the crystal's structure and ground state.", "In r²SCAN, a gap as narrow as this crystal's is often half the real one, or less."]}, "run_times": {"this_property": ["Our DFT code, r²SCAN single point (16 atoms, 24 k-points): 13 s on 4 vCPUs (AMD EPYC).", "Our DFT code, r²SCAN DFPT Γ-point phonons, permittivity and Born charges with their ground state (16 atoms, 96 k-points, 8×8×8 k-mesh for the density and further k-points of its own for the field's response): 6.2 min on 16 vCPUs (AMD EPYC)."]}}